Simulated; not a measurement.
{"series": "a molecule that passivates one dangling bond and frees an H atom (at H124, a dangling bond on Si, backed by three Si (a centre of the Pb family)) in a stack of SiO₂ on strained Si₀.₇₅Ge₀.₂₅(110), by the molecule", "what_changes": "the molecule", "about": "These values are gathered from the members' own records, and the series may have further members that aren't given here. A pair of members is compared in the methods that have both. The methods disagree on it if two put it in opposite orders, each by more than any stated margin, and it's otherwise too close to tell if one is within that margin. Signs are counted likewise. A percentage is null where the mean size is within the margin. Agreement between methods doesn't show that they're right.", "quantities": [{"quantity": "the barrier from the start, in eV", "methods_and_checks": ["Plane-wave PAW DFT, with waves that fade out about a cutoff of 510 eV and end at 561, the one k-point (¼, ¼, ¼) and 0.01 eV of Gaussian smearing. A learned potential proposed each route, and r²SCAN and HSE06 each relaxed its ends and its elastic band, unless a member's note says otherwise. The other hybrids are single points on HSE06's path, and the other functionals on r²SCAN's. Each member has its own lowest route, so the partner atoms can differ, as well as what the series changes. A route has a start and an end. Each is this route's own local minimum, with the reactants or the products side by side, and their lowest form can lie well under it. A site alone was relaxed once from the clean stack's structure, with no search for lower forms. Against 10 measured activation energies of H₂'s reaction with dangling bonds and of the H's loss, with zero-point terms, HSE06 was 0.35 eV off on average (16% of their size). That missed our marks, but beat predicting no change between like cases. The others' mean misses were: HISS 0.36 eV (17%), r²SCAN 0.39 eV (18%). At the Si and Ge of a channel, its barriers counted from H₂ in the gas were on average 0.33 eV too low (21%), and its energies to free an H atom 0.48 eV too high (18%). Some of the measured barriers count from H₂ dissolved in the oxide, which could move that first error by 0.1 eV (6%) either way. Those are all in Si, SiGe, SiC or SiO₂, and no other material's, passivant's or step's energy was checked."], "members": [{"member": "HF", "note": "In HSE06 and r²SCAN the H that is given off ends bonded to Si19, and not as a free atom.", "HSE06": 1.01, "HISS": 1.16, "LC-ωPBE": 1.16, "r²SCAN": 0.94, "r²SCAN+rVV10": 0.94, "RPBE": 0.79}, {"member": "H₂", "note": "In HSE06 and r²SCAN the H that is given off ends bonded to Si19, and not as a free atom.", "HSE06": 0.98, "HISS": 1.09, "LC-ωPBE": 1.08, "r²SCAN": 1.01, "r²SCAN+rVV10": 1.01, "RPBE": 0.9}], "agreement": {"margin": 0.05, "all methods": {"on_each_member's_sign": {"agree": 2, "disagree": 0}, "on_each_pair's_order": {"agree": 0, "disagree": 1}}, "HISS against HSE06": {"on_each_member's_sign": {"agree": 2, "disagree": 0}, "on_each_pair's_order": {"agree": 0, "disagree": 0, "too_close_to_tell": 1}, "mean_difference": 0.13, "mean_absolute_difference_as_percent_of_the_mean_size": 13.1, "mean_absolute_difference_in_changes_between_members_as_percent_of_their_mean_size": null}, "LC-ωPBE against HSE06": {"on_each_member's_sign": {"agree": 2, "disagree": 0}, "on_each_pair's_order": {"agree": 0, "disagree": 0, "too_close_to_tell": 1}, "mean_difference": 0.125, "mean_absolute_difference_as_percent_of_the_mean_size": 12.6, "mean_absolute_difference_in_changes_between_members_as_percent_of_their_mean_size": null}, "r²SCAN against HSE06": {"on_each_member's_sign": {"agree": 2, "disagree": 0}, "on_each_pair's_order": {"agree": 0, "disagree": 0, "too_close_to_tell": 1}, "mean_difference": -0.02, "mean_absolute_difference_as_percent_of_the_mean_size": 5.0, "mean_absolute_difference_in_changes_between_members_as_percent_of_their_mean_size": null}, "r²SCAN+rVV10 against HSE06": {"on_each_member's_sign": {"agree": 2, "disagree": 0}, "on_each_pair's_order": {"agree": 0, "disagree": 0, "too_close_to_tell": 1}, "mean_difference": -0.02, "mean_absolute_difference_as_percent_of_the_mean_size": 5.0, "mean_absolute_difference_in_changes_between_members_as_percent_of_their_mean_size": null}, "RPBE against HSE06": {"on_each_member's_sign": {"agree": 2, "disagree": 0}, "on_each_pair's_order": {"agree": 0, "disagree": 0, "too_close_to_tell": 1}, "mean_difference": -0.15, "mean_absolute_difference_as_percent_of_the_mean_size": 15.1, "mean_absolute_difference_in_changes_between_members_as_percent_of_their_mean_size": null}}}, {"quantity": "the reverse barrier, in eV", "methods_and_checks": ["Plane-wave PAW DFT, with waves that fade out about a cutoff of 510 eV and end at 561, the one k-point (¼, ¼, ¼) and 0.01 eV of Gaussian smearing. A learned potential proposed each route, and r²SCAN and HSE06 each relaxed its ends and its elastic band, unless a member's note says otherwise. The other hybrids are single points on HSE06's path, and the other functionals on r²SCAN's. Each member has its own lowest route, so the partner atoms can differ, as well as what the series changes. A route has a start and an end. Each is this route's own local minimum, with the reactants or the products side by side, and their lowest form can lie well under it. A site alone was relaxed once from the clean stack's structure, with no search for lower forms. Against 10 measured activation energies of H₂'s reaction with dangling bonds and of the H's loss, with zero-point terms, HSE06 was 0.35 eV off on average (16% of their size). That missed our marks, but beat predicting no change between like cases. The others' mean misses were: HISS 0.36 eV (17%), r²SCAN 0.39 eV (18%). At the Si and Ge of a channel, its barriers counted from H₂ in the gas were on average 0.33 eV too low (21%), and its energies to free an H atom 0.48 eV too high (18%). Some of the measured barriers count from H₂ dissolved in the oxide, which could move that first error by 0.1 eV (6%) either way. Those are all in Si, SiGe, SiC or SiO₂, and no other material's, passivant's or step's energy was checked."], "members": [{"member": "HF", "note": "In HSE06 and r²SCAN the H that is given off ends bonded to Si19, and not as a free atom.", "HSE06": 1.19, "HISS": 1.28, "LC-ωPBE": 1.25, "r²SCAN": 1.23, "r²SCAN+rVV10": 1.21, "RPBE": 1.13}, {"member": "H₂", "note": "In HSE06 and r²SCAN the H that is given off ends bonded to Si19, and not as a free atom.", "HSE06": 0.58, "HISS": 0.56, "LC-ωPBE": 0.51, "r²SCAN": 0.61, "r²SCAN+rVV10": 0.6, "RPBE": 0.64}, {"member": "H₂O", "note": "In HSE06 and r²SCAN the step between the relaxed ends differs from its name, as Si8–O232 is bonded at both ends. In HSE06 and r²SCAN the H that is given off ends bonded to Si19, and not as a free atom. In r²SCAN another route's end, with the products placed otherwise, lies 0.10 eV under this one's, so the barrier from there is that much higher.", "HSE06": 0.6, "HISS": 0.67, "LC-ωPBE": 0.61, "r²SCAN": 0.63, "r²SCAN+rVV10": 0.61, "RPBE": 0.54}], "agreement": {"margin": 0.05, "all methods": {"on_each_member's_sign": {"agree": 3, "disagree": 0}, "on_each_pair's_order": {"agree": 2, "disagree": 1}}, "HISS against HSE06": {"on_each_member's_sign": {"agree": 3, "disagree": 0}, "on_each_pair's_order": {"agree": 2, "disagree": 0, "too_close_to_tell": 1}, "mean_difference": 0.0467, "mean_absolute_difference_as_percent_of_the_mean_size": 7.6, "mean_absolute_difference_in_changes_between_members_as_percent_of_their_mean_size": 18.0}, "LC-ωPBE against HSE06": {"on_each_member's_sign": {"agree": 3, "disagree": 0}, "on_each_pair's_order": {"agree": 2, "disagree": 0, "too_close_to_tell": 1}, "mean_difference": 0.0, "mean_absolute_difference_as_percent_of_the_mean_size": 5.9, "mean_absolute_difference_in_changes_between_members_as_percent_of_their_mean_size": 21.3}, "r²SCAN against HSE06": {"on_each_member's_sign": {"agree": 3, "disagree": 0}, "on_each_pair's_order": {"agree": 2, "disagree": 0, "too_close_to_tell": 1}, "mean_difference": 0.0333, "mean_absolute_difference_as_percent_of_the_mean_size": 4.2, "mean_absolute_difference_in_changes_between_members_as_percent_of_their_mean_size": 1.6}, "r²SCAN+rVV10 against HSE06": {"on_each_member's_sign": {"agree": 3, "disagree": 0}, "on_each_pair's_order": {"agree": 2, "disagree": 0, "too_close_to_tell": 1}, "mean_difference": 0.0167, "mean_absolute_difference_as_percent_of_the_mean_size": 2.1, "mean_absolute_difference_in_changes_between_members_as_percent_of_their_mean_size": 1.6}, "RPBE against HSE06": {"on_each_member's_sign": {"agree": 3, "disagree": 0}, "on_each_pair's_order": {"agree": 2, "disagree": 0, "too_close_to_tell": 1}, "mean_difference": -0.02, "mean_absolute_difference_as_percent_of_the_mean_size": 7.6, "mean_absolute_difference_in_changes_between_members_as_percent_of_their_mean_size": 19.7}}}, {"quantity": "the reaction energy, in eV", "methods_and_checks": ["Plane-wave PAW DFT, with waves that fade out about a cutoff of 510 eV and end at 561, the one k-point (¼, ¼, ¼) and 0.01 eV of Gaussian smearing. A learned potential proposed each route, and r²SCAN and HSE06 each relaxed its ends and its elastic band, unless a member's note says otherwise. The other hybrids are single points on HSE06's path, and the other functionals on r²SCAN's. Each member has its own lowest route, so the partner atoms can differ, as well as what the series changes. A route has a start and an end. Each is this route's own local minimum, with the reactants or the products side by side, and their lowest form can lie well under it. A site alone was relaxed once from the clean stack's structure, with no search for lower forms. Against 10 measured activation energies of H₂'s reaction with dangling bonds and of the H's loss, with zero-point terms, HSE06 was 0.35 eV off on average (16% of their size). That missed our marks, but beat predicting no change between like cases. The others' mean misses were: HISS 0.36 eV (17%), r²SCAN 0.39 eV (18%). At the Si and Ge of a channel, its barriers counted from H₂ in the gas were on average 0.33 eV too low (21%), and its energies to free an H atom 0.48 eV too high (18%). Some of the measured barriers count from H₂ dissolved in the oxide, which could move that first error by 0.1 eV (6%) either way. Those are all in Si, SiGe, SiC or SiO₂, and no other material's, passivant's or step's energy was checked."], "members": [{"member": "HF", "note": "In HSE06 and r²SCAN the H that is given off ends bonded to Si19, and not as a free atom.", "HSE06": -0.18, "HISS": -0.12, "LC-ωPBE": -0.08, "r²SCAN": -0.29, "r²SCAN+rVV10": -0.27, "RPBE": -0.34}, {"member": "H₂", "note": "In HSE06 and r²SCAN the H that is given off ends bonded to Si19, and not as a free atom.", "HSE06": 0.41, "HISS": 0.54, "LC-ωPBE": 0.58, "r²SCAN": 0.4, "r²SCAN+rVV10": 0.41, "RPBE": 0.26}], "agreement": {"margin": 0.05, "all methods": {"on_each_member's_sign": {"agree": 2, "disagree": 0}, "on_each_pair's_order": {"agree": 1, "disagree": 0}}, "HISS against HSE06": {"on_each_member's_sign": {"agree": 2, "disagree": 0}, "on_each_pair's_order": {"agree": 1, "disagree": 0}, "mean_difference": 0.095, "mean_absolute_difference_as_percent_of_the_mean_size": 32.2, "mean_absolute_difference_in_changes_between_members_as_percent_of_their_mean_size": 11.9}, "LC-ωPBE against HSE06": {"on_each_member's_sign": {"agree": 2, "disagree": 0}, "on_each_pair's_order": {"agree": 1, "disagree": 0}, "mean_difference": 0.135, "mean_absolute_difference_as_percent_of_the_mean_size": 45.8, "mean_absolute_difference_in_changes_between_members_as_percent_of_their_mean_size": 11.9}, "r²SCAN against HSE06": {"on_each_member's_sign": {"agree": 2, "disagree": 0}, "on_each_pair's_order": {"agree": 1, "disagree": 0}, "mean_difference": -0.06, "mean_absolute_difference_as_percent_of_the_mean_size": 20.3, "mean_absolute_difference_in_changes_between_members_as_percent_of_their_mean_size": 16.9}, "r²SCAN+rVV10 against HSE06": {"on_each_member's_sign": {"agree": 2, "disagree": 0}, "on_each_pair's_order": {"agree": 1, "disagree": 0}, "mean_difference": -0.045, "mean_absolute_difference_as_percent_of_the_mean_size": 15.3, "mean_absolute_difference_in_changes_between_members_as_percent_of_their_mean_size": 15.3}, "RPBE against HSE06": {"on_each_member's_sign": {"agree": 2, "disagree": 0}, "on_each_pair's_order": {"agree": 1, "disagree": 0}, "mean_difference": -0.155, "mean_absolute_difference_as_percent_of_the_mean_size": 52.5, "mean_absolute_difference_in_changes_between_members_as_percent_of_their_mean_size": 1.7}}}, {"quantity": "the top's height over the separated reactants, with the site neutral, any molecule in the gas and any carrier at the band edge of Si₀.₇₅Ge₀.₂₅, in eV", "methods_and_checks": ["Plane-wave PAW DFT, with waves that fade out about a cutoff of 510 eV and end at 561, the one k-point (¼, ¼, ¼) and 0.01 eV of Gaussian smearing. A learned potential proposed each route, and r²SCAN and HSE06 each relaxed its ends and its elastic band, unless a member's note says otherwise. The other hybrids are single points on HSE06's path, and the other functionals on r²SCAN's. Each member has its own lowest route, so the partner atoms can differ, as well as what the series changes. A route has a start and an end. Each is this route's own local minimum, with the reactants or the products side by side, and their lowest form can lie well under it. A site alone was relaxed once from the clean stack's structure, with no search for lower forms. Against 10 measured activation energies of H₂'s reaction with dangling bonds and of the H's loss, with zero-point terms, HSE06 was 0.35 eV off on average (16% of their size). That missed our marks, but beat predicting no change between like cases. The others' mean misses were: HISS 0.36 eV (17%), r²SCAN 0.39 eV (18%). At the Si and Ge of a channel, its barriers counted from H₂ in the gas were on average 0.33 eV too low (21%), and its energies to free an H atom 0.48 eV too high (18%). Some of the measured barriers count from H₂ dissolved in the oxide, which could move that first error by 0.1 eV (6%) either way. Those are all in Si, SiGe, SiC or SiO₂, and no other material's, passivant's or step's energy was checked."], "members": [{"member": "HF", "note": "In HSE06 and r²SCAN the H that is given off ends bonded to Si19, and not as a free atom.", "HSE06": 1.46, "HISS": 1.57, "LC-ωPBE": 1.62, "r²SCAN": 1.2, "r²SCAN+rVV10": 1.04, "RPBE": 1.68}, {"member": "H₂", "note": "In HSE06 and r²SCAN the H that is given off ends bonded to Si19, and not as a free atom.", "HSE06": 1.5, "HISS": 1.55, "LC-ωPBE": 1.58, "r²SCAN": 1.48, "r²SCAN+rVV10": 1.38, "RPBE": 1.76}, {"member": "H₂O", "note": "In HSE06 and r²SCAN the step between the relaxed ends differs from its name, as Si8–O232 is bonded at both ends. In HSE06 and r²SCAN the H that is given off ends bonded to Si19, and not as a free atom. In r²SCAN another route's end, with the products placed otherwise, lies 0.10 eV under this one's, so the barrier from there is that much higher.", "HSE06": 1.3, "HISS": 1.37, "LC-ωPBE": 1.41, "r²SCAN": 1.03, "r²SCAN+rVV10": 0.82, "RPBE": 1.67}], "agreement": {"margin": 0.05, "all methods": {"on_each_member's_sign": {"agree": 3, "disagree": 0}, "on_each_pair's_order": {"agree": 1, "disagree": 0, "too_close_to_tell": 2}}, "HISS against HSE06": {"on_each_member's_sign": {"agree": 3, "disagree": 0}, "on_each_pair's_order": {"agree": 2, "disagree": 0, "too_close_to_tell": 1}, "mean_difference": 0.0767, "mean_absolute_difference_as_percent_of_the_mean_size": 5.4, "mean_absolute_difference_in_changes_between_members_as_percent_of_their_mean_size": 30.0}, "LC-ωPBE against HSE06": {"on_each_member's_sign": {"agree": 3, "disagree": 0}, "on_each_pair's_order": {"agree": 2, "disagree": 0, "too_close_to_tell": 1}, "mean_difference": 0.117, "mean_absolute_difference_as_percent_of_the_mean_size": 8.2, "mean_absolute_difference_in_changes_between_members_as_percent_of_their_mean_size": 40.0}, "r²SCAN against HSE06": {"on_each_member's_sign": {"agree": 3, "disagree": 0}, "on_each_pair's_order": {"agree": 2, "disagree": 0, "too_close_to_tell": 1}, "mean_difference": -0.183, "mean_absolute_difference_as_percent_of_the_mean_size": 12.9, "mean_absolute_difference_in_changes_between_members_as_percent_of_their_mean_size": 125.0}, "r²SCAN+rVV10 against HSE06": {"on_each_member's_sign": {"agree": 3, "disagree": 0}, "on_each_pair's_order": {"agree": 2, "disagree": 0, "too_close_to_tell": 1}, "mean_difference": -0.34, "mean_absolute_difference_as_percent_of_the_mean_size": 23.9, "mean_absolute_difference_in_changes_between_members_as_percent_of_their_mean_size": 180.0}, "RPBE against HSE06": {"on_each_member's_sign": {"agree": 3, "disagree": 0}, "on_each_pair's_order": {"agree": 1, "disagree": 0, "too_close_to_tell": 2}, "mean_difference": 0.283, "mean_absolute_difference_as_percent_of_the_mean_size": 20.0, "mean_absolute_difference_in_changes_between_members_as_percent_of_their_mean_size": 75.0}}}, {"quantity": "the reaction energy between the separated reactants and products, in eV", "methods_and_checks": ["Plane-wave PAW DFT, with waves that fade out about a cutoff of 510 eV and end at 561, the one k-point (¼, ¼, ¼) and 0.01 eV of Gaussian smearing. A learned potential proposed each route, and r²SCAN and HSE06 each relaxed its ends and its elastic band, unless a member's note says otherwise. The other hybrids are single points on HSE06's path, and the other functionals on r²SCAN's. Each member has its own lowest route, so the partner atoms can differ, as well as what the series changes. A route has a start and an end. Each is this route's own local minimum, with the reactants or the products side by side, and their lowest form can lie well under it. A site alone was relaxed once from the clean stack's structure, with no search for lower forms. Against 10 measured activation energies of H₂'s reaction with dangling bonds and of the H's loss, with zero-point terms, HSE06 was 0.35 eV off on average (16% of their size). That missed our marks, but beat predicting no change between like cases. The others' mean misses were: HISS 0.36 eV (17%), r²SCAN 0.39 eV (18%). At the Si and Ge of a channel, its barriers counted from H₂ in the gas were on average 0.33 eV too low (21%), and its energies to free an H atom 0.48 eV too high (18%). Some of the measured barriers count from H₂ dissolved in the oxide, which could move that first error by 0.1 eV (6%) either way. Those are all in Si, SiGe, SiC or SiO₂, and no other material's, passivant's or step's energy was checked."], "members": [{"member": "HF", "note": "In HSE06 and r²SCAN the H that is given off ends bonded to Si19, and not as a free atom.", "HSE06": 0.6, "HISS": 0.48, "LC-ωPBE": 0.44, "r²SCAN": 0.5, "r²SCAN+rVV10": 0.41, "RPBE": 0.92}, {"member": "H₂", "note": "In HSE06 and r²SCAN the H that is given off ends bonded to Si19, and not as a free atom.", "HSE06": 1.18, "HISS": 1.1, "LC-ωPBE": 1.03, "r²SCAN": 1.3, "r²SCAN+rVV10": 1.27, "RPBE": 1.44}], "agreement": {"margin": 0.05, "all methods": {"on_each_member's_sign": {"agree": 2, "disagree": 0}, "on_each_pair's_order": {"agree": 1, "disagree": 0}}, "HISS against HSE06": {"on_each_member's_sign": {"agree": 2, "disagree": 0}, "on_each_pair's_order": {"agree": 1, "disagree": 0}, "mean_difference": -0.1, "mean_absolute_difference_as_percent_of_the_mean_size": 11.2, "mean_absolute_difference_in_changes_between_members_as_percent_of_their_mean_size": 6.9}, "LC-ωPBE against HSE06": {"on_each_member's_sign": {"agree": 2, "disagree": 0}, "on_each_pair's_order": {"agree": 1, "disagree": 0}, "mean_difference": -0.155, "mean_absolute_difference_as_percent_of_the_mean_size": 17.4, "mean_absolute_difference_in_changes_between_members_as_percent_of_their_mean_size": 1.7}, "r²SCAN against HSE06": {"on_each_member's_sign": {"agree": 2, "disagree": 0}, "on_each_pair's_order": {"agree": 1, "disagree": 0}, "mean_difference": 0.01, "mean_absolute_difference_as_percent_of_the_mean_size": 12.4, "mean_absolute_difference_in_changes_between_members_as_percent_of_their_mean_size": 37.9}, "r²SCAN+rVV10 against HSE06": {"on_each_member's_sign": {"agree": 2, "disagree": 0}, "on_each_pair's_order": {"agree": 1, "disagree": 0}, "mean_difference": -0.05, "mean_absolute_difference_as_percent_of_the_mean_size": 15.7, "mean_absolute_difference_in_changes_between_members_as_percent_of_their_mean_size": 48.3}, "RPBE against HSE06": {"on_each_member's_sign": {"agree": 2, "disagree": 0}, "on_each_pair's_order": {"agree": 1, "disagree": 0}, "mean_difference": 0.29, "mean_absolute_difference_as_percent_of_the_mean_size": 32.6, "mean_absolute_difference_in_changes_between_members_as_percent_of_their_mean_size": 10.3}}}]}